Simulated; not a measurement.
{"formula": "Cs5P5Se12", "space_group": "P-4", "property": "the gap in a hybrid made for molecules, with unscreened exchange at long range", "method": {"name": "a long-range corrected hybrid, starting from the crystal as relaxed in r²SCAN+rVV10", "program": "dft", "settings": {"hybrid": "CAM-B3LYP"}, "run_in": "CAM-B3LYP", "as_run": ["The DFT code calculated the crystal as relaxed in r²SCAN+rVV10, with no atom moved, in CAM-B3LYP, which has 19% exact exchange at short range and 65% at long range, with parameters fitted to molecules."], "in_general": "CAM-B3LYP (Yanai et al., 2004) and LC-ωPBE (Vydrov and Scuseria, 2006) lack a crystal's screening. Spin–orbit coupling and zero-point motion are left out. Allowing for those, in our tests CAM-B3LYP's gaps were 1 to 3 eV too wide in semiconductors and main-group oxides, and LC-ωPBE's 4 to 5, reaching 5 and 7 with partly filled d shells. CAM-B3LYP was within about 1 eV in alkali halides and alkaline-earth fluorides. The DFT code gives the levels and the moments. Our own scripts find the band edges, taking levels between the k-mesh's points from a like hybrid of shorter range."}, "notes": ["The DFT code calculated the crystal as relaxed in r²SCAN+rVV10, with no atom moved, in CAM-B3LYP, which has 19% exact exchange at short range and 65% at long range, with parameters fitted to molecules."], "structure": {"cell": {"a": 13.877, "c": 7.524}, "sites": [["Cs", "2e", 0, 0, 0.2478], ["Cs", "4h", 0.0334, 0.3239, 0.2541], ["Cs", "4h", 0.3141, 0.3455, 0.7299], ["P", "2g", 0, 0.5, 0.7555], ["P", "4h", 0.1132, 0.7444, 0.7469], ["P", "4h", 0.2016, 0.6066, 0.7328], ["Se", "4h", 0.0352, 0.314, 0.7487], ["Se", "4h", 0.1301, 0.5209, 0.9577], ["Se", "4h", 0.1487, 0.8231, 0.5071], ["Se", "4h", 0.151, 0.816, 0.9925], ["Se", "4h", 0.1629, 0.5335, 0.4888], ["Se", "4h", 0.3508, 0.6292, 0.782]], "relaxed_in": "r²SCAN+rVV10", "starting_structure": "a measured one from the Crystallography Open Database"}, "values": {"band_gap_by_CAM-B3LYP_in_eV": 4.79}, "notes_on_the_results": {"notes": ["Band gap (CAM-B3LYP): 4.79 eV, indirect, from Γ to M. The least direct gap is 5.00 eV, at Γ. r²SCAN+rVV10's own gap is 1.72 eV, and its least direct gap is 1.86 eV."]}, "run_times": {"this_calculation": ["CAM-B3LYP single point (44 atoms, 4 k-points): 7.4 min on 32 vCPUs (AMD EPYC).", "The DFT code, double-range-separated hybrid single point with band energies (44 atoms, 4 k-points, bands at 4 k-points): 21 min on 32 vCPUs (AMD EPYC).", "Together these used 15 vCPU-hours."]}}